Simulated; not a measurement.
{"material": "amorphous Al₅₀Si₅₀ oxynitride with 10% N", "nominal_atomic_percent": {"Al": 18.75, "N": 6.25, "O": 56.25, "Si": 18.75}, "how_its_cells_were_made": "The learned potential PET-MAD-S 1.6 cooled 6 melts of about 96 atoms (starting temperature 3900 to 4400 K) at 86 to 98 K/ps, with its pressure corrected to DFT's, to 45% of their starting temperature, and then to 300 K in a few ps. VASP, in r²SCAN+rVV10 without spin, then relaxed each glass's atoms and volume at 0 K. Springs kept the hot anions from pairing. So fast a quench leaves more disorder than a real glass has, and the composition may really crystallise or unmix.", "cell": "Number 1 of 6. One cell's values scatter about the glass's.", "atoms_in_the_cell": {"Al": 18, "N": 6, "O": 54, "Si": 18}, "structure": {"method": "A learned potential's quench, last relaxed in r²SCAN+rVV10 by our DFT code.", "cubic_cell_side_angstrom": 10.765, "positions_angstrom": {"Al": [[8.26, 4.7, 7.74], [9.2, 10.67, 2.86], [5.17, 8.01, 0.83], [3.24, 10.71, 7.23], [10.74, 6.28, 9.24], [5.62, 6.55, 8.69], [7.24, 8.23, 6.06], [2.58, 5.23, 7.62], [5.94, 0.05, 6.77], [4.17, 6.38, 3.29], [2.41, 8.28, 2.74], [4.19, 3.75, 9.1], [0.4, 10.4, 8.46], [2.44, 8.0, 8.13], [1.61, 0.94, 10.68], [6.79, 5.54, 5.05], [9.76, 6.09, 6.1], [6.78, 0.03, 0.56]], "N": [[7.49, 10.62, 2.3], [5.16, 6.43, 4.81], [5.73, 6.77, 10.49], [5.84, 7.68, 7.2], [3.02, 7.47, 6.44], [4.42, 3.51, 0.07]], "O": [[8.11, 6.69, 5.78], [9.28, 4.35, 5.97], [6.39, 1.62, 6.28], [4.56, 1.2, 1.49], [8.56, 3.08, 2.72], [7.76, 9.62, 10.44], [6.71, 4.43, 6.46], [7.05, 8.66, 4.4], [10.66, 2.86, 4.28], [1.88, 9.64, 7.74], [7.51, 4.72, 0.81], [0.44, 10.27, 10.32], [0.08, 3.86, 1.89], [4.39, 10.33, 5.83], [0.36, 6.91, 5.48], [3.43, 1.09, 3.86], [4.85, 10.48, 8.19], [4.22, 5.44, 8.33], [1.26, 2.62, 10.73], [2.88, 3.06, 2.3], [7.22, 5.57, 8.96], [2.62, 9.38, 4.05], [9.39, 10.23, 4.55], [7.55, 10.0, 6.55], [7.93, 3.03, 8.08], [2.17, 4.98, 0.67], [3.07, 0.34, 9.81], [7.22, 5.14, 3.46], [1.58, 6.46, 8.43], [4.38, 5.15, 2.2], [5.2, 9.72, 0.15], [8.41, 7.03, 0.18], [4.01, 7.78, 2.12], [6.76, 8.25, 1.81], [10.21, 1.17, 2.3], [10.64, 4.88, 10.21], [1.34, 8.47, 1.43], [6.5, 1.58, 10.66], [2.2, 5.07, 5.93], [9.16, 1.59, 6.05], [6.1, 3.05, 2.15], [9.6, 9.02, 1.44], [9.63, 5.94, 7.88], [2.07, 0.57, 1.58], [2.68, 1.49, 6.83], [10.74, 7.88, 9.94], [0.48, 3.04, 6.84], [5.09, 9.87, 3.32], [3.6, 8.46, 9.37], [2.48, 3.6, 8.38], [5.23, 2.86, 8.13], [0.9, 1.29, 8.69], [9.98, 10.13, 7.25], [2.43, 6.75, 3.8]], "Si": [[1.63, 2.33, 7.69], [4.18, 9.97, 9.66], [10.06, 2.92, 5.76], [0.2, 8.87, 0.42], [9.08, 10.73, 6.06], [10.12, 2.72, 2.75], [7.35, 4.05, 2.3], [0.81, 4.06, 0.46], [6.62, 9.44, 3.1], [5.45, 2.39, 0.82], [4.64, 7.22, 6.14], [3.86, 10.36, 4.24], [6.54, 2.91, 7.23], [1.93, 6.56, 5.37], [8.14, 8.51, 0.76], [3.46, 4.22, 1.3], [3.16, 1.47, 2.3], [7.2, 5.96, 10.6]]}}, "density": {"method": "The volume that VASP's r²SCAN+rVV10 gave after the learned potential's quench.", "known_error": "It was 4% from the measured density (root mean square) in 45 oxide glasses and dense films.", "g_per_cm3": 2.58}, "thermal_conductivity": {"method": "Calculated by the harmonic theory of Allen and Feldman, in r²SCAN+rVV10 without spin, by our plane-wave PAW DFT code. That relaxed the cell's atoms again at its volume, to 0.003 eV/Å, and found its force constants by perturbation theory, at 500 eV and Γ. They were interpolated to 4×4×4 wavevectors, with the long-ranged forces of the Born charges. A mode's diffusivity sums its couplings to the others by the heat flux, and we gave that sum's delta function a Gaussian's standard deviation of 1.6 meV, which is four spacings of the lower half of the modes. The modes have Bose–Einstein statistics, and the structure is frozen at every temperature. Anharmonicity, the long free paths of sound waves, any electrons' heat and a film's interfaces are left out.", "known_error": "It usually reads low, and it failed its check on films. For about 55 bulk oxide glasses at room temperature, it gave a median 0.8 of the measured value, and 0.65 to 1.1 for eight in ten. About a quarter of those were measured as diffusivities, which we multiplied by our own heat capacities. For 19 oxide and nitride films the median was 0.8 too, but that range was 0.5 to 1.6, and it predicted the changes between one laboratory's films no better than assuming none. In–Zn and In–Ga–Zn oxides read 0.45 to 0.75, and no oxide of Hf or Zr could be checked. Other temperatures are nearly unchecked, and the cold values can be much lower still, as Si₃N₄'s was at 100 K.", "at_300_k_w_per_m_k": 1.04, "along_x_y_and_z_at_300_k_w_per_m_k": [1.03, 0.989, 1.09], "by_temperature_w_per_m_k": {"100 K": 0.458, "150 K": 0.68, "200 K": 0.838, "250 K": 0.953, "300 K": 1.04, "400 K": 1.15, "500 K": 1.22, "600 K": 1.26}}, "dielectric_response": {"method": "Perturbation theory in r²SCAN+rVV10 by our DFT code, on a shifted 2×2×2 mesh, with the ions' part from the harmonic modes at Γ. One soft mode can dominate that part in a cell.", "known_error": "These weren't themselves checked against measurements. In 356 oxide cells both constants were a median 2% above those of a method in VASP, whose static constant erred by about 25% against measured oxides. That one was 1.6 to 1.8 times too high for five of nine films with much La or Zr, and only 0.4 to 0.6 of the four highest measured constants, those of Nb₂O₅, SrTa₂O₆, LaLuO₃ and a bismuth borate.", "electronic_dielectric_constant": 2.54, "static_dielectric_constant": 5.86, "mean_born_charges_e": {"Al": 2.69, "N": -1.95, "O": -1.71, "Si": 3.1}}, "run_times": ["r²SCAN+rVV10 relaxation, perturbation theory with a field and Allen–Feldman sums in our DFT code (96 atoms): 222 s on 16 vCPUs (AMD EPYC)."]}